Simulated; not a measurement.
{"formula": "Zr3CoAl3Ge2", "space_group": "P-62m", "property": "orbital make-up of the electronic states", "method": {"name": "r²SCAN, with Löwdin's projections of the states", "program": "our DFT code", "known_error": "In our tests on 61 crystals, our DFT code and VASP agreed within 0.05 eV on a centre and 1 point on a share nine times in ten, but another choice of orbitals often changes a share by 10 to 60% of itself, and typically moves a centre by 0.1 eV, or by 0.3 for an early metal's d and 0.7 for a metal's p."}, "notes": ["Our DFT code projects the states on free atoms' orbitals, made orthogonal by Löwdin's method, and our own script averages over energy, so counts and shares are approximate.", "A shell's centre is the mean energy of the middle 80% of its filled states, over all its element's atoms, and its marks are the means around their 10% and 90% points. Its count includes its share of the bonds, so a formally empty shell has one too.", "Energies are from the Fermi level, and states are counted down to −12 eV, or −17 for Zr 4d, Al 3p, Ge 4s and Ge 4p. A shell may have gaps between its marks, so its centre is a mean and needn't be a level. Weight in a distant band can pull a mark far out, and the centre too.", "Densities of states are of both spins, and are converged to about 5%, except beside narrow peaks and in dips. Those at the Fermi level are averaged over about 0.1 eV, so beside a steep edge they take in its tail.", "The rest of the states lies in shells that aren't named, such as most elements' outer s, or in no orbital, as between the atoms. Most metals' empty p shells aren't projected on, so their neighbours' counts and shares take in part of that weight.", "The remaining notes are on the crystal's structure and ground state.", "r²SCAN puts the magnetic metals Cr, Fe and Co too low in energy beside many of their compounds, so one that has been made can seem unstable, most of all where that element is among its competing phases.", "r²SCAN can give a metal moments that are too large, or that the real one lacks, and can choose the wrong order."], "values": {"filled_shells": {"Zr 4d": {"electrons_per_atom": 3.2, "centre_eV": -2.52, "lower_mark_eV": -6.3, "upper_mark_eV": -0.4}, "Co 3d": {"electrons_per_atom": 7.9, "centre_eV": -2.26, "lower_mark_eV": -3.6, "upper_mark_eV": -1.1}, "Al 3p": {"electrons_per_atom": 2.2, "centre_eV": -3.96, "lower_mark_eV": -8.8, "upper_mark_eV": -1.2}, "Ge 4s": {"electrons_per_atom": 1.2, "centre_eV": -9.74, "lower_mark_eV": -11.0, "upper_mark_eV": -5.6}, "Ge 4p": {"electrons_per_atom": 3.0, "centre_eV": -3.67, "lower_mark_eV": -6.4, "upper_mark_eV": -1.7}}, "states_at_the_fermi_level_per_eV_per_atom": 0.38, "mean_states_per_eV_per_atom_in_ranges_from_the_fermi_level": {"−1.5 to 0 eV": 0.47, "−0.3 to 0 eV": 0.42, "0 to 0.3 eV": 0.36, "0 to 1.5 eV": 0.52}, "shares_at_the_fermi_level_percent": {"Zr 4d": 64, "Co 3d": 14, "Al 3p": 10, "Ge 4p": 3, "the rest": 8}, "states_at_the_fermi_level_per_eV_per_atom_of_its_element": {"Zr 4d": 0.74, "Co 3d": 0.49, "Al 3p": 0.11, "Ge 4s": 0.006, "Ge 4p": 0.058}}, "structure": {"cell": {"a": 6.715, "c": 3.896}, "sites": [["Zr", "3f", 0.3899, 0, 0], ["Co", "1a", 0, 0, 0], ["Al", "3g", 0.766, 0, 0.5], ["Ge", "2d", "1/3", "2/3", 0.5]], "relaxed_in": "r²SCAN", "starting_structure": "a calculated one from the Alexandria database"}, "ground_state": {"method": "r²SCAN", "program": "our DFT code", "energy_above_hull_meV_per_atom": 22, "magnetic_order": "ferromagnetic"}, "notes_on_the_results": {"notes": ["Within 1.5 eV of the Fermi level the density of states, per eV and atom and averaged over about 0.1 eV, is highest (1.29) at the lower end of that range. Within 1.5 eV of the Fermi level it is lowest (0.24) at −0.90 eV."]}, "run_times": {"this_property": ["Our DFT code, r²SCAN single point with density of states, 2 runs (9 atoms, 2,448-point k-mesh for the density of states, spin-polarised): 25 s (324 k-points) and 41 s (1,134 k-points) on 16 vCPUs (AMD EPYC)."]}}